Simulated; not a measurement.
{"formula": "TiSn6F16", "space_group": "C2/c", "property": "phonon spectrum", "method": {"name": "harmonic phonons by finite displacements in r²SCAN+rVV10", "program": "The DFT code for the forces and phonopy 4.13 for the interpolation, with our own scripts for the force constants and sums", "known_error": "In our tests of r²SCAN on insulators without moments, the highest optical frequency at Γ, without any longitudinal shift, was typically 1.3% from the measured one (91 crystals) and the entropy at 298 K 1.2% (62), with nine in ten within about 6 and 4%, but one soft polar mode was 30% too low."}, "notes": ["The force constants are from frozen waves at 6 distinct wavevectors, on a superlattice that is at least 15 Å across.", "The LO–TO splitting is from Born charges and ε∞ found by perturbation theory with r²SCAN.", "The optical frequencies at Γ are without the shift of the longitudinal modes.", "The sums over the modes are given whether or not the crystal survives to each temperature, and leave out anharmonicity and thermal expansion.", "An instability between the calculated wavevectors could be missed, as could a weak one to a uniform strain.", "The Debye temperature is that of a Debye spectrum with the same mean frequency, and can lie far from the usual one, which rests on the sound waves.", "The dispersion's lines are in the reciprocal axes of the conventional cell, and run from Γ up to the wave that doubles the primitive cell. A point with * is interpolated, which is least sure for the lowest branches, and can make a real mode imaginary. At ζ = 0 the longitudinal modes have their shift for that direction. Only the lowest and the highest modes are listed, and … stands for the rest.", "Wavevectors q are in the reciprocal axes of the conventional cell.", "The values leave out spin–orbit coupling.", "The remaining notes are on the crystal's structure and ground state.", "The gap of a halide in r²SCAN+rVV10 is typically 25 to 35% too narrow, by our tests."], "caution": "Some of these results are doubtful; see the notes after them.", "structure": {"cell": {"a": 17.811, "b": 7.586, "c": 10.885, "beta": 90.97}, "sites": [["Ti", "4e", 0, 0.1709, 0.25], ["Sn", "8f", 0.0702, 0.331, 0.8929], ["Sn", "8f", 0.1437, 0.1048, 0.5295], ["Sn", "8f", 0.2073, 0.4103, 0.179], ["F", "8f", 0.0419, 0.1671, 0.093], ["F", "8f", 0.068, 0.346, 0.3008], ["F", "8f", 0.069, 0.0023, 0.797], ["F", "8f", 0.1307, 0.4947, 0.0116], ["F", "8f", 0.1504, 0.3594, 0.7504], ["F", "8f", 0.1607, 0.1593, 0.9541], ["F", "8f", 0.2202, 0.0068, 0.6575], ["F", "8f", 0.235, 0.1319, 0.4053]], "relaxed_in": "r²SCAN+rVV10", "starting_structure": "a calculated one from the Materials Project"}, "values": {"has_imaginary_modes": null, "highest_frequency_cm-1": 615, "optical_frequencies_at_gamma_cm-1": [14, 24, 34, 35, 42, 43, 43, 47, 48, 51, 52, 52, 53, 55, 56, 61, 66, 66, 66, 68, 69, 70, 74, 74, 79, 80, 80, 81, 83, 92, 94, 94, 95, 102, 103, 107, 107, 108, 112, 112, 114, 115, 117, 117, 117, 123, 125, 134, 135, 139, 139, 140, 146, 147, 148, 148, 150, 152, 155, 166, 168, 171, 172, 173, 185, 186, 187, 187, 193, 195, 199, 202, 209, 211, 222, 230, 234, 239, 241, 247, 251, 251, 252, 256, 257, 261, 262, 264, 270, 273, 274, 277, 277, 282, 285, 285, 285, 294, 299, 300, 305, 308, 325, 325, 332, 333, 342, 345, 347, 351, 357, 358, 362, 385, 385, 387, 409, 424, 435, 442, 453, 454, 458, 465, 468, 474, 495, 527, 543, 544, 547, 582, 587, 604, 604], "highest_longitudinal_frequency_at_gamma_cm-1": 615, "frequencies_at_zone_boundary_cm-1": {"q = (1, 0, 0)": [17, 18, 26, 29, 29, 36, 37, 38, 38, 44, 44, 48, 49, 49, 51, 54, 55, 58, 60, 61, 65, 66, 70, 70, 70, 71, 72, 76, 80, 83, 83, 88, 90, 94, 95, 97, 99, 103, 105, 108, 110, 110, 112, 112, 114, 116, 119, 120, 127, 128, 134, 134, 135, 137, 140, 143, 151, 151, 153, 154, 158, 161, 162, 169, 170, 171, 174, 184, 186, 190, 191, 193, 195, 199, 207, 207, 216, 223, 229, 230, 238, 238, 247, 249, 254, 255, 260, 260, 261, 262, 268, 272, 274, 275, 277, 279, 279, 279, 286, 289, 291, 297, 302, 311, 312, 323, 328, 333, 335, 345, 345, 348, 349, 356, 360, 365, 387, 391, 414, 423, 431, 439, 448, 452, 455, 457, 464, 476, 481, 493, 527, 545, 549, 550, 585, 604, 604, 615], "q = (0, 0, 1/2)": [20, 20, 27, 27, 28, 28, 39, 39, 40, 40, 49, 49, 51, 51, 54, 54, 56, 56, 61, 61, 68, 68, 69, 69, 74, 74, 78, 78, 81, 81, 83, 83, 91, 91, 97, 97, 103, 103, 107, 107, 111, 111, 112, 112, 116, 116, 122, 122, 126, 126, 133, 133, 138, 138, 142, 142, 147, 147, 150, 150, 155, 155, 170, 170, 171, 171, 180, 180, 187, 187, 192, 192, 201, 201, 205, 205, 229, 229, 231, 231, 237, 237, 249, 249, 252, 252, 258, 258, 263, 263, 269, 269, 274, 274, 275, 275, 280, 280, 287, 287, 297, 297, 303, 303, 323, 323, 328, 328, 341, 341, 347, 347, 358, 358, 369, 369, 386, 386, 410, 410, 426, 426, 449, 449, 463, 463, 467, 467, 475, 475, 545, 545, 568, 568, 592, 592, 604, 604], "q = (1, 0, 1/2)": [23, 23, 26, 26, 31, 31, 35, 35, 39, 39, 43, 43, 46, 46, 55, 55, 56, 56, 59, 59, 67, 67, 71, 71, 73, 73, 75, 75, 80, 80, 84, 84, 93, 93, 96, 96, 100, 100, 106, 106, 112, 112, 115, 115, 116, 116, 119, 119, 126, 126, 132, 132, 134, 134, 142, 142, 151, 151, 153, 153, 159, 159, 168, 168, 172, 172, 176, 176, 189, 189, 192, 192, 200, 200, 203, 203, 222, 222, 232, 232, 236, 236, 251, 251, 254, 254, 259, 259, 262, 262, 269, 269, 274, 274, 277, 277, 282, 282, 287, 287, 295, 295, 300, 300, 320, 320, 325, 325, 337, 337, 345, 345, 358, 358, 375, 375, 382, 382, 412, 412, 440, 440, 441, 441, 452, 452, 468, 468, 477, 477, 547, 547, 570, 570, 589, 589, 604, 604], "q = (1/2, 1/2, 0)": [24, 26, 29, 35, 37, 41, 42, 43, 44, 48, 50, 51, 54, 55, 56, 57, 59, 62, 64, 64, 67, 68, 70, 72, 75, 76, 78, 80, 83, 85, 86, 90, 91, 92, 94, 95, 99, 102, 103, 104, 107, 108, 110, 112, 115, 116, 119, 122, 126, 127, 132, 132, 137, 137, 143, 144, 151, 153, 154, 155, 157, 162, 165, 166, 169, 169, 176, 179, 190, 190, 194, 194, 196, 201, 207, 213, 215, 216, 233, 233, 241, 242, 250, 252, 256, 256, 259, 260, 261, 261, 266, 267, 274, 275, 279, 280, 282, 283, 286, 287, 290, 291, 305, 308, 323, 323, 332, 332, 334, 338, 353, 353, 358, 359, 364, 364, 391, 395, 401, 411, 416, 431, 438, 439, 453, 455, 472, 473, 478, 478, 540, 551, 557, 564, 583, 596, 605, 608], "q = (1/2, 1/2, 1/2)": [29, 31, 31, 34, 35, 36, 39, 41, 44, 47, 52, 52, 53, 55, 57, 57, 61, 62, 63, 67, 68, 69, 71, 71, 74, 74, 77, 80, 81, 85, 86, 89, 91, 93, 96, 96, 101, 102, 104, 104, 106, 108, 109, 111, 114, 119, 121, 123, 124, 127, 130, 135, 137, 138, 139, 143, 146, 150, 155, 156, 157, 162, 165, 166, 171, 173, 177, 184, 186, 191, 193, 194, 195, 198, 209, 209, 213, 217, 234, 236, 238, 238, 249, 254, 256, 258, 261, 261, 262, 265, 267, 271, 273, 275, 276, 277, 279, 282, 283, 287, 288, 292, 307, 310, 323, 324, 328, 331, 333, 334, 350, 351, 361, 363, 373, 374, 383, 389, 400, 412, 419, 425, 442, 443, 449, 461, 462, 468, 484, 485, 536, 536, 559, 559, 598, 599, 608, 609]}, "dispersion_cm-1": {"(ζ, 0, 0)": {"ζ = 0": [0, 0, 0, 14, 24, 34, 35, 42, 43, 43, 47, 50, 51, 52, 52, 53, 55, "…", 547, 587, 604, 604, 615], "ζ = 1/2*": [9, 16, 19, 24, 27, 32, 35, 39, 42, 43, 47, 47, 49, 51, 51, "…", 548, 586, 604, 604, 615], "ζ = 1": [17, 18, 26, 29, 29, 36, 37, 38, 38, 44, 44, 48, 49, 49, 51, "…", 550, 585, 604, 604, 615]}, "(0, ζ, 0)": {"ζ = 0": [0, 0, 0, 14, 24, 34, 35, 42, 43, 43, 47, 48, 52, 52, 53, 54, 56, "…", 582, 587, 595, 604, 611], "ζ = 1/2*": [23, 26, 30, 34, 35, 40, 42, 43, 46, 48, 50, 51, 53, 55, 56, "…", 565, 582, 596, 605, 608], "ζ = 1": [17, 18, 26, 29, 29, 36, 37, 38, 38, 44, 44, 48, 49, 49, 51, "…", 550, 585, 604, 604, 615]}, "(0, 0, ζ)": {"ζ = 0": [0, 0, 0, 14, 24, 34, 35, 43, 43, 47, 47, 50, 51, 52, 52, 53, 55, "…", 582, 587, 595, 604, 604], "ζ = 1/4*": [14, 16, 16, 23, 24, 33, 34, 42, 42, 44, 45, 51, 51, 52, 53, 53, 55, "…", 578, 589, 594, 604, 604], "ζ = 1/2": [20, 20, 27, 27, 28, 28, 39, 39, 40, 40, 49, 49, 51, 51, 54, 54, 56, 56, 61, 61, 68, 68, 69, 69, 74, 74, 78, 78, 81, 81, "…", 475, 475, 545, 545, 568, 568, 592, 592, 604, 604]}}, "density_of_states": {"bin_width_cm-1": 40, "percent_of_modes": [5, 15, 14, 11, 9, 6, 11, 6, 6, 3, 3, 5, 1, 2, 2, 2]}, "mean_frequency_cm-1": 220, "mean_frequency_by_element_cm-1": {"Ti": 357, "Sn": 116, "F": 251}, "debye_temperature_of_the_mean_frequency_K": 423, "widest_gap_cm-1": 32, "branch_groups": [{"branches": 130, "range_cm-1": [0, 495], "kinetic_energy_percent": {"F": 70, "Sn": 28}}, {"branches": 8, "range_cm-1": [527, 615], "kinetic_energy_percent": {"F": 67, "Ti": 32}}], "zero_point_energy_meV_per_atom": 41.0, "vibrational_free_energy_meV_per_atom": {"50 K": 40, "100 K": 36, "200 K": 17, "298 K": -12, "600 K": -140, "1000 K": -367}, "vibrational_entropy_J_per_K_mol_atoms": {"50 K": 4.9, "100 K": 12.0, "200 K": 23.6, "298 K": 31.9, "600 K": 48.2, "1000 K": 60.7}, "isochoric_heat_capacity_J_per_K_mol_atoms": {"50 K": 7.3, "100 K": 13.4, "200 K": 19.6, "298 K": 22.1, "600 K": 24.1, "1000 K": 24.6}, "isochoric_specific_heat_at_298_K_J_per_g_K": 0.477, "mean_on_site_force_constant_N_per_m": {"Ti": 473, "Sn": 150, "F": 94}, "rms_displacement_along_one_axis_at_298_K_Å": null, "rms_displacement_along_one_axis_at_0_K_Å": null, "rms_displacement_by_axis_at_298_K_Å": null}, "ground_state": {"method": "r²SCAN+rVV10", "program": "dft", "energy_above_hull_meV_per_atom": 0, "magnetic_order": "none"}, "notes_on_the_results": {"notes": ["The zone's boundary is listed only where a wave doubles the cell. The softest mode there has 59% of its kinetic energy on Sn and 40% on F. F moves furthest.", "A mode at Γ or on the zone's boundary is too soft, beside the calculation's noise, to be sure of its frequency or that it's real, so the displacements are unsettled and may be far off, and the sums at 50 to 200 K are less sure than the rest."]}, "run_times": {"this_property": ["r²SCAN+rVV10 single point, 314 runs: from 23 s (46 atoms, 32 k-points) to 3.1 min (92 atoms, 16 k-points) on 16 vCPUs, summing to 5.5 h.", "r²SCAN DFPT permittivity and Born charges with their ground state (46 atoms, 24 k-points, further k-points of its own for the field's response): 98 s on 16 vCPUs (AMD EPYC).", "phonopy, phonon spectrum and thermal properties from given force constants (46 atoms): 26 s on 4 vCPUs (AMD EPYC).", "phonopy, phonon density of states from given force constants (46 atoms): 10 s on 4 vCPUs (AMD EPYC).", "phonopy, phonon dispersion from given force constants (46 atoms): 3 s on 4 vCPUs (AMD EPYC).", "Together these used 89 vCPU-hours."]}}